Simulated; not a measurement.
{"formula": "Ra3Fe2AmO9", "space_group": "P-3m1", "property": "band gap", "method": {"name": "HSE06, without phonons or spin–orbit coupling", "program": "our DFT code", "known_error": "We have no test on such magnets, and in our tests on four magnetic dioxides of actinides HSE06 missed the measured gap by 0.3 eV on average."}, "notes": ["Whether the gap is direct is judged in the zone of the magnetic cell, which is twice as large as the crystal's primitive cell and folds its bands.", "With americium this gap may depend on the code: in our one test, of its diiodide, VASP's was 0.4 eV narrower than our DFT code's.", "HSE06 can hold up moments and open a false gap in a compound that is really a metal, as many with one d electron or a mixed valence are.", "Spin–orbit coupling, which is left out, splits a partly filled f shell, and may change this gap markedly.", "The remaining notes are on the crystal's structure and ground state.", "Nearly all the compounds of Am and Ra from which the hull is built are copies of like elements' compounds, so a missing competing phase is likelier than usual.", "A partly filled 5f shell has several states in r²SCAN, and a calculation can end in one that is up to 0.1 eV per atom above the lowest, with another gap and another ranking of the magnetic orders. In our tests against measurement, r²SCAN bound trivalent americium too weakly, by about 0.8 eV for each Am atom, and tetravalent by 0.4. So it can make americium divalent where it really isn't.", "The ground state's moments on americium are the spins alone, without the orbital moments that spin–orbit coupling brings. In trivalent americium, the usual kind, the orbital moment cancels the spin, so americium may really have no moment.", "r²SCAN puts the filled 5f levels of americium too high and the empty ones too low, so the real gap may be much wider than r²SCAN's, as it was by 1.5 to 2 eV in our tests of three dioxides.", "r²SCAN+U can choose the wrong magnetic order, or give one to a crystal that really has none."], "caution": "Some of these results are doubtful; see the notes after them.", "values": {"band_gap_eV": 1.88, "gap_type": "direct", "least_direct_gap_eV": 1.88, "band_gap_with_spin_orbit_eV": null, "sizes_of_the_largest_moments_within_atomic_spheres_μB": {"Fe": 3.91, "Am": 3.71, "O": 0.12}}, "structure": {"cell": {"a": 5.875, "c": 7.233}, "sites": [["Ra", "1a", 0, 0, 0], ["Ra", "2d", "1/3", "2/3", 0.3253], ["Fe", "2d", "1/3", "2/3", 0.8568], ["Am", "1b", 0, 0, 0.5], ["O", "3e", 0.5, 0, 0], ["O", "6i", 0.1674, 0.8326, 0.6676]], "relaxed_in": "r²SCAN+U (U = 2.5 eV on Fe)", "starting_structure": "a guess, made by putting other elements into another crystal's structure, with its cell estimated from like compounds, by learned potentials and a fit to DFT's volumes"}, "ground_state": {"method": "r²SCAN+U", "program": "our DFT code", "energy_above_hull_meV_per_atom": 31, "band_gap_eV": 0.42, "band_gap_with_spin_orbit_eV": 0.51, "magnetic_order": "antiferromagnetic"}, "notes_on_the_results": {"notes": ["HSE06's state is the lower of two that were found with the d or f orbitals filled differently, by 32 meV per atom.", "HSE06 with spin–orbit coupling isn't set up here for magnets. The change that the coupling makes in r²SCAN+U would leave a gap of 1.96 eV, but what it does to this partly filled shell there needn't hold in HSE06.", "The remaining notes are on the crystal's structure and ground state.", "The ground state's band edges weren't searched for again with spin–orbit coupling, so its gap with that may be too wide."]}, "run_times": {"this_property": ["Our DFT code, HSE06 single point with band energies, 2 runs (30 atoms, 9 k-points, bands at 2 k-points, spin-polarised): 9.5 to 12 min each on 32 vCPUs (Intel Xeon).", "Our DFT code, PBEsol+U single point, 4 runs (30 atoms, 9 k-points, spin-polarised): 37 to 82 s each on 4 vCPUs (Intel Xeon), summing to 3.5 min.", "Our DFT code, PBEsol+U search for the lowest filling of the orbitals (30 atoms, 9 k-points, spin-polarised, light settings): 6.3 min on 4 vCPUs (Intel Xeon).", "Together these used 12 vCPU-hours."]}}